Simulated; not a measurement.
{"formula": "CaGdO2", "space_group": "R-3m", "property": "magnetic moments under pressure", "method": {"name": "r²SCAN, from cells of slightly less and more volume with the shape and atoms relaxed, at 0 K", "program": "dft", "known_error": "In our tests of r²SCAN on three strongly magnetic metals, the net moment's fall with pressure was within 12% of the measured one in two of them, but three times too small in YFe₂, and in 29 crystals whose d ln m/d ln V was 1 or more, another meta-GGA found no magnetic order in half, and typically differed by a factor of two in the rest."}, "notes": ["The remaining notes are on the crystal's structure and ground state.", "Without a U, r²SCAN can turn an insulating oxide or halide with moments into a metal.", "r²SCAN can choose the wrong magnetic order in a metal."], "caution": "The crystal's structure or ground state is in some doubt; see the notes after the results.", "values": {"log_moment_slope_with_log_volume": 0.06, "hydrostatic_bulk_modulus_GPa": 134}, "structure": {"cell": {"a": 3.387, "c": 17.025}, "sites": [["Ca", "3a", 0, 0, 0], ["Gd", "3b", 0, 0, 0.5], ["O", "6c", 0, 0, 0.2521]], "relaxed_in": "r²SCAN", "starting_structure": "a calculated one from the Alexandria database"}, "ground_state": {"method": "r²SCAN", "program": "dft", "energy_above_hull_meV_per_atom": 111, "magnetic_order": "antiferromagnetic"}, "notes_on_the_results": {"notes": ["With 2% less and more volume (steps of 0.02 in ln V), and the shape and atoms relaxed, in the same magnetic order, the pressure changes by +2.80 and −2.57 GPa, which is a bulk modulus of 134 GPa. Each 1% of volume changes a by 0.34% and c by 0.31%.", "The integral of the spin density's size, which is 1.83 μB per atom, changes by −0.12% when squeezed and by +0.12% when stretched, so d ln m/d ln V is 0.06.", "The remaining notes are on the crystal's structure and ground state.", "In its magnetic order, a distortion strains the crystal by up to 0.3% and shifts atoms by up to 0.01 Å, which is averaged out in the structure that is given."]}, "run_times": {"this_property": ["r²SCAN relaxation in a fixed cell, 7 runs (16 atoms, 392 k-points, spin-polarised): from 30 s (1 step) to 54 s (3 steps) on 16 vCPUs (AMD EPYC), summing to 5.0 min."]}}